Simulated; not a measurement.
{"molecule": "SiF3(OtBu)", "what": "The cross section and rate for the ionisation of (tert-butoxy)trifluorosilane by electrons, with its polarisability, in the gas", "formula": "C4H9F3OSi", "ligands": {"OtBu": "tert-butoxo"}, "about": "Each species is calculated as one molecule in vacuum, in its lowest form found. Molecules are chosen to fill series, and some have never been made.", "series": ["The ions of Si(OtBu)X3, in the gas", "The ions of SiF3X, in the gas", "The ions of SiFₙ(OtBu), in the gas"], "method": {"structure": "The lowest form found of the neutral, a singlet, from starts that the learned potential OrbMol-v2 proposed. It was relaxed in ωB97X-D3(BJ), in PySCF.", "cross_section": "The binary-encounter-Bethe (BEB) model of Kim and Rudd (Phys. Rev. A 50, 3954), a formula with no fitted constant, on the binding and kinetic energies of Hartree–Fock orbitals from PySCF 2.15.1. Those are in def2-TZVP. The level with the largest share (95%) of the orbital that ωB97X-D3(BJ)'s ion lacks is moved to ωB97M-V's vertical ionisation energy, as is any that lies above that, and the others keep Hartree–Fock's energies, which are often too deep. The rates depend strongly on those levels, so they're rougher than the peak. It's the total over all the ions that a collision gives, but leaves out excitation followed by autoionisation. Orbitals of like energies are listed together. Atoms beyond Ne have that basis uncontracted, and SBKJC core potentials, after Huo and Kim (Chem. Phys. Lett. 319, 576). Ionisation from those cores is left out.", "on_G₀W₀'s_levels": "The same sum, on ωB97X-D3(BJ)'s orbitals in that basis, with their binding energies from PySCF's G₀W₀ (density-fitted, by analytic continuation), and with no level moved. Each estimates a band of the photoelectron spectrum, without spin–orbit coupling, though beyond about 20 eV a real band often breaks up into satellites. Levels that DFT puts deeper than 40 eV only keep DFT's energies, and are marked so. A level's make-up is Löwdin's, in the free atoms' orbitals.", "dipole_and_polarisability": "ωB97M-V without its VV10 term, in PySCF, with all electrons in x2c-TZVPPall and diffuse functions. The polarisability is the electronic part alone, from the dipole in small static fields."}, "checks_against_measurements": ["On 13 measured peak cross sections of main-group molecules (etchants, CO2 and halides of Si, Ga, Ge and Sn), BEB on Hartree–Fock's levels is off by a mean of 1.54 Å² (20.6%), and it misses the limits that were set beforehand (20% in values, 50% in their differences, and 85% of those with the right sign). Its mean signed error is -9.8%, and its largest is 3.71 Å². Its differences between related molecules are 38% off, and 10 of the 11 that are clearly not zero have the right sign. On those 13, BEB on G₀W₀'s levels is off by 22.7%, and misses the limits too. On 7 more (alcohols, oxides of nitrogen and C2H2), which are too few to judge, the two are off by 12.5% and 20.6%, or 16.1% and 19.5% with a rough value for SiMe4.", "The rates, and the cross sections away from the peak, aren't checked.", "On 240 measured photoelectron bands up to 20 eV, of 50 small closed-shell molecules with no metal (matched in order), G₀W₀ is off by a mean of 0.24 eV (1.6%) and at most 1.0 eV, which passes the limit of 3% that was set beforehand. On 58 measured first bands of closed shells, many with heavy atoms, G₀W₀ is off by a mean of 0.15 eV (1.3%) and at most 0.5 eV, which passes the limit of 3% that was set beforehand. Radicals' aren't checked.", "On 16 measured polarisabilities (of hydrides, halides, three metallocenes and OsO4), ωB97M-V is off by a mean of 0.31 Å³ (3.6%), which passes the limit of 6% that was set beforehand, as do its trends. It had no case like this one, so this counts as unchecked."], "vertical_ionisation_energy_eV": {"ωB97M-V": 11.19, "PBE0-D3(BJ)": 10.96, "r²SCAN-D4": 10.71, "B2GP-PLYP-D3(BJ)": 11.34, "CCSD(T)": 11.42}, "Hartree–Fock_orbitals_[binding_eV,kinetic_eV,electrons]": [[12.7, 46.4, 2, "moved to the ionisation energy"], [13.0, 43.3, 2], [14.4, 38.1, 4], [14.5, 29.3, 2], [15.0, 35.7, 2], [15.8, 34.1, 4], [17.3, 46.7, 2], [17.4, 41.6, 2], [17.6, 87.7, 2], [18.2, 63.1, 4], [18.2, 77.4, 2], [18.8, 79.5, 4], [19.3, 66.8, 2], [20.3, 75.8, 4], [21.4, 58.8, 2], [22.7, 56.0, 2], [26.0, 35.0, 4], [29.7, 40.1, 2], [37.6, 68.5, 2], [43.9, 102.4, 6], [306.2, 435.9, 8], [559.9, 794.3, 2], [715.9, 1013.4, 6]], "BEB_cross_section_Å²": {"12 eV": 0.0642, "15 eV": 0.517, "20 eV": 2.85, "30 eV": 7.98, "50 eV": 13.2, "70 eV": 15.0, "100 eV": 15.5, "200 eV": 13.3, "500 eV": 8.29, "1000 eV": 5.16}, "its_peak": {"eV": 94, "Å²": 15.5}, "BEB_rate_coefficient_for_Maxwellian_electrons_m³_per_s": {"kT = 2 eV": {"value": 9.2e-17, "with_the_methods'_highest_and_lowest_ionisation_energies": [8.6e-17, 1.1e-16]}, "kT = 3 eV": {"value": 1.1e-15, "with_the_methods'_highest_and_lowest_ionisation_energies": [1.1e-15, 1.2e-15]}, "kT = 5 eV": {"value": 1.1e-14, "with_the_methods'_highest_and_lowest_ionisation_energies": [1.1e-14, 1.1e-14]}, "kT = 10 eV": {"value": 7.6e-14, "with_the_methods'_highest_and_lowest_ionisation_energies": [7.5e-14, 7.7e-14]}}, "on_G₀W₀'s_levels": {"G₀W₀_levels_[binding_eV,kinetic_eV,electrons,make-up]": [[11.6, 53.9, 2, "46% O 2p, 38% C 2p"], [11.9, 50.0, 2, "49% C 2p, 32% O 2p"], [13.4, 39.4, 4, "45% C 2p, 29% H 1s"], [13.7, 29.6, 2, "57% C 2p, 41% H 1s"], [14.1, 39.7, 2, "46% C 2p, 29% H 1s"], [14.7, 39.9, 4, "46% C 2p, 26% H 1s"], [15.5, 87.6, 2, "95% F 2p"], [15.9, 75.5, 4, "79% F 2p"], [16.4, 64.3, 2, "62% F 2p, 23% C 2p"], [16.5, 48.0, 2, "38% C 2p, 33% F 2p"], [16.6, 71.4, 4, "77% F 2p"], [16.8, 53.4, 2, "41% F 2p, 31% C 2p"], [17.3, 45.7, 2, "38% C 2p, 21% F 2p"], [18.2, 73.7, 4, "81% F 2p"], [19.4, 64.9, 2, "58% F 2p"], [20.5, 50.0, 2, "30% O 2p"], [23.1, 35.8, 4, "47% C 2s, 31% H 1s"], [25.8, 41.8, 2, "54% C 2s"], [32.0, 68.5, 2, "63% O 2s"], [37.7, 105.6, 4, "88% F 2s"], [38.5, 96.3, 2, "81% F 2s"], [280.2, 435.5, 8, "99% C 1s", "DFT's"], [523.5, 793.8, 2, "100% O 1s", "DFT's"], [674.0, 1012.8, 6, "100% F 1s", "DFT's"]], "BEB_cross_section_Å²": {"12 eV": 0.0303, "15 eV": 0.776, "20 eV": 3.9, "30 eV": 9.74, "50 eV": 15.4, "70 eV": 17.2, "100 eV": 17.6, "200 eV": 14.9, "500 eV": 9.25, "1000 eV": 5.74}, "its_peak": {"eV": 90, "Å²": 17.6}, "BEB_rate_coefficient_for_Maxwellian_electrons_m³_per_s": {"kT = 2 eV": 1.2e-16, "kT = 3 eV": 1.5e-15, "kT = 5 eV": 1.4e-14, "kT = 10 eV": 9.3e-14}, "agreement": "Its first level, at 11.60 eV, is 4% above ωB97M-V's vertical ionisation energy. Its peak is 14% above that on Hartree–Fock's levels, and its rate at kT = 3 eV is 33% above theirs."}, "in_ωB97M-V": {"dipole_moment_D": 3.12, "mean_polarisability_Å³": 11.1}, "atoms_in_ωB97X-D3(BJ)_Å": "Si 0.000 0.000 0.000; F 0.295 -0.031 -1.555; F -1.375 -0.752 0.209; F -0.213 1.501 0.427; C 2.438 -2.211 2.094; C 1.941 -1.841 0.700; C 3.103 -1.543 -0.245; C 1.029 -2.929 0.134; O 1.187 -0.611 0.871; H 1.588 -2.389 2.770; H 3.052 -3.124 2.052; H 3.048 -1.396 2.509; H 2.732 -1.245 -1.237; H 3.737 -2.435 -0.365; H 3.720 -0.726 0.158; H 0.163 -3.093 0.793; H 0.663 -2.660 -0.870; H 1.581 -3.876 0.044", "run_times": ["ωB97X-D3(BJ) relaxations of a neutral species, with its vibrations, and its single points in four functionals and with spin–orbit coupling, and its ions at that structure, its Hartree–Fock orbitals and its dipole in small fields, in PySCF (18 atoms): 678 s on 8 vCPUs (AMD EPYC).", "ωB97X-D3(BJ) single points of a neutral and its cation, with the neutral's Hartree–Fock orbitals and G0W0 levels, in PySCF (18 atoms): 157 s on 8 vCPUs (AMD EPYC)."]}